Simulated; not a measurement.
{"formula": "Rb2CrU2Se6", "space_group": "C2/m", "property": "effective masses", "method": {"name": "r²SCAN+rVV10 without spin–orbit coupling or phonons, as the bare bands' conductivity masses, averaged over each edge's carriers at 300 K", "program": "The DFT code and BoltzTraP2 26.3.1", "known_error": "Our tests don't cover masses that fail their checks, or that are from a gap under 0.1 eV."}, "notes": ["Values are capped at 50 mₑ. A heavier mass is only rough, and the interpolation's noise can make it far too light.", "In reality an actinide's 5f bands are much changed by spin–orbit coupling and by correlation, which are left out, so the figures for any edge that is made of them are only a rough guide.", "The remaining notes are on the crystal's structure and ground state.", "A partly filled 5f shell has several states in r²SCAN, and a calculation can end in one that is up to 0.1 eV per atom above the lowest, with another gap and another ranking of the magnetic orders.", "The ground state's moments on uranium are the spins alone, without the orbital moments that spin–orbit coupling brings. The real moments on uranium, and their order, may be quite different, or they may vanish.", "r²SCAN puts the filled 5f levels of uranium too high and the empty ones too low, so the real gap may be much wider than r²SCAN's.", "The ground state's two gaps alone don't show whether spin–orbit coupling has inverted the bands.", "r²SCAN+rVV10 can choose the wrong magnetic order, or give one to a crystal that really has none."], "caution": "Some of these results are doubtful; see the notes after them.", "values": {"electron_mass_mₑ": null, "hole_mass_mₑ": null}, "structure": {"cell": {"a": 7.124, "b": 12.028, "c": 8.406, "beta": 107}, "sites": [["Rb", "4g", 0, 0.1727, 0], ["Cr", "2c", 0, 0, 0.5], ["U", "4h", 0, 0.3326, 0.5], ["Se", "4i", 0.2418, 0, 0.3133], ["Se", "8j", 0.2208, 0.1538, 0.6904]], "relaxed_in": "r²SCAN+rVV10", "starting_structure": "a calculated one from the Alexandria database"}, "ground_state": {"method": "r²SCAN+rVV10", "program": "dft", "energy_above_hull_meV_per_atom": 48, "magnetic_order": "ferromagnetic"}, "notes_on_the_results": {"notes": ["Carrier masses, by BoltzTraP2 on the DFT code's bands in r²SCAN+rVV10 without spin–orbit coupling, whose gap is 0.07 eV. They are averaged over the carriers in all of a band edge's valleys at 300 K, with one relaxation time. Below, k is in the reciprocal axes of the conventional cell. The figures in these notes are only a guide, and aren't given as values.", "Electrons, whose edge lies at the zone-boundary point k = (0.5, 0.5, −0.5): 0.72 mₑ along b, 1.99 at 5° from a and 20.8 at 5° from the normal to the ab plane, with a harmonic mean of 1.55. Their density-of-states mass, that of one band with both spins which would hold as many carriers as all their valleys do, is 2.15 mₑ. At the edge's own wavevector, the next band of its spin lies 0.42 eV higher. Among the states within 0.1 eV of the edge, that vertical distance falls to about 0.20 eV. The other spin's edge lies about 1.05 eV higher.", "Holes, whose edge lies at the zone-boundary point k = (0, 1, 0): 4.18 mₑ along b, 4.99 along a and 54 normal to the ab plane, with a harmonic mean of 6.55. Their density-of-states mass, that of one band with both spins which would hold as many carriers as all their valleys do, is 6.70 mₑ. At the edge's own wavevector, the next band of its spin lies 0.34 eV lower. Among the states within 0.1 eV of the edge, that vertical distance falls to about 0.18 eV. The other spin's edge lies about 1.54 eV lower.", "With a gap under 0.1 eV the masses are unsure, since a slight error in the levels could close it, or change a light mass greatly."]}, "run_times": {"this_property": ["r²SCAN+rVV10 single point with band energies, 6 runs (11 atoms, 320 k-points, spin-polarised): from 4.2 min (bands at 1 k-point) to 18 min (bands at 266 k-points) on 16 vCPUs (Intel Xeon), summing to 53 min.", "BoltzTraP2, band interpolation and Boltzmann transport (11 atoms, 8 bands, 574 irreducible k-points): 8 s on 4 vCPUs (AMD EPYC).", "Together these used 14 vCPU-hours."]}}